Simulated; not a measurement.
{"formula": "AuGe", "space_group": "Fddd", "property": "orbital make-up of the electronic states", "method": {"name": "r²SCAN, with Löwdin's projections of the states", "program": "our DFT code", "known_error": "In our tests on 61 crystals, our DFT code and VASP agreed within 0.05 eV on a centre and 1 point on a share nine times in ten, but another choice of orbitals often changes a share by 10 to 60% of itself, and typically moves a centre by 0.1 eV, or by 0.3 for an early metal's d and 0.7 for a metal's p."}, "notes": ["Our DFT code projects the states on free atoms' orbitals, made orthogonal by Löwdin's method, and our own script averages over energy, so counts and shares are approximate.", "A shell's centre is the mean energy of the middle 80% of its filled states, over all its element's atoms, and its marks are the means around their 10% and 90% points. Its count includes its share of the bonds, so a formally empty shell has one too.", "Energies are from the Fermi level, and states are counted down to −12 eV, or −17 for Ge 4s and Ge 4p. A shell may have gaps between its marks, so its centre is a mean and needn't be a level. Weight in a distant band can pull a mark far out, and the centre too.", "Densities of states are of both spins, and are converged to about 5%, except beside narrow peaks and in dips. Those at the Fermi level are averaged over about 0.1 eV, so beside a steep edge they take in its tail.", "The rest of the states lies in shells that aren't named, such as most elements' outer s, or in no orbital, as between the atoms. Most metals' empty p shells aren't projected on, so their neighbours' counts and shares take in part of that weight.", "These states are calculated without spin–orbit coupling, which would split Au 5d."], "caution": "The crystal's structure or ground state is in some doubt; see the notes after the results.", "structure": {"origin_choice": 2, "cell": {"a": 6.91, "b": 8.06, "c": 10.905}, "sites": [["Au", "16e", 0.3376, 0.125, 0.125], ["Ge", "16f", 0.125, 0.4106, 0.125]], "relaxed_in": "r²SCAN", "starting_structure": "a calculated one from the Alexandria database"}, "values": {"filled_shells": {"Au 5d": {"electrons_per_atom": 9.5, "centre_eV": -5.07, "lower_mark_eV": -6.5, "upper_mark_eV": -3.5}, "Ge 4s": {"electrons_per_atom": 1.7, "centre_eV": -8.19, "lower_mark_eV": -10.8, "upper_mark_eV": -1.9}, "Ge 4p": {"electrons_per_atom": 2.6, "centre_eV": -3.78, "lower_mark_eV": -7.4, "upper_mark_eV": -0.5}}, "states_at_the_fermi_level_per_eV_per_atom": 0.42, "mean_states_per_eV_per_atom_in_ranges_from_the_fermi_level": {"−1.5 to 0 eV": 0.37, "−0.3 to 0 eV": 0.44, "0 to 0.3 eV": 0.39, "0 to 1.5 eV": 0.4}, "shares_at_the_fermi_level_percent": {"Ge 4p": 66, "Au 5d": 14, "Ge 4s": 8, "the rest": 11}, "states_at_the_fermi_level_per_eV_per_atom_of_its_element": {"Au 5d": 0.12, "Ge 4s": 0.07, "Ge 4p": 0.55}}, "ground_state": {"method": "r²SCAN", "program": "our DFT code", "energy_above_hull_meV_per_atom": 140, "magnetic_order": "none"}, "notes_on_the_results": {"notes": ["Within 1.5 eV of the Fermi level the density of states, per eV and atom and averaged over about 0.1 eV, is highest (0.45) at −0.20 eV. Within 1.5 eV of the Fermi level it is lowest (0.32) at the lower end of that range.", "The remaining notes are on the crystal's structure and ground state.", "Another structure of this formula, one built by analogy with a form of AuSn, in space group P6_3/mmc, lies 23 meV per atom below the crystal."]}, "run_times": {"this_property": ["Our DFT code, r²SCAN single point with density of states (8 atoms, 8×8×8 k-mesh, 14×14×14 k-mesh for the density of states): 17 s on 16 vCPUs (AMD EPYC)."]}}